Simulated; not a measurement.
{"fragment": "MoH2Cp2", "formula": "MoC10H12", "abbreviations": {"Cp": "cyclopentadienyl, C5H5"}, "face": "Mo₅Si₃(110)", "about": "Part of a network of reactions for the thermal atomic layer deposition of Mo5Si3 on itself. The slab was cut from the crystal at rev-vdW-DF2's lattice (a = 9.661, c = 4.905 Å), and is 6.8 Å thick, with its lowest 39% of atoms held and Si outermost. In rev-vdW-DF2 it had the lowest surface energy of 18 endings of 3 low-index faces that aren't polar, each in its smallest cell, at chemical potentials midway between those of the film's equilibria with its two neighbouring solids. In rev-vdW-DF2's tests of this slab with Cl, CO and an adatom, a finer k-mesh than the energies' moved an energy of adsorption by up to 0.01 eV (0.7%), a wider cell (where the site was the same) by 0.010 eV (0.5%), and more held layers by 0.11 eV (5.8%), where the percentages are of those energies' mean size.", "method": "Plane-wave PAW DFT. rev-vdW-DF2 made the structures and vibrations, from starts that learned potentials proposed, and r²SCAN+rVV10, optB88-vdW and RPBE are single points on those structures. optB88-vdW is close kin to rev-vdW-DF2, so their agreement shows little, and RPBE has no dispersion, so it binds large fragments too weakly. A star marks what is adsorbed. Each fragment is alone in its cell on a clean face, where a film that grows is crowded and rough. Energies are electronic, with no zero-point energy unless they say so. The slab is Mo50Si40, with its lowest 35 atoms held, in a cell of 1.68 nm² by 25 Å, with a dipole correction. Its k-mesh is 2×2 shifted for structures and 3×3 shifted for energies, which are extrapolated from a Gaussian smearing of 0.2 eV. Each energy had a search for lower electronic states. rev-vdW-DF2's also tested for a magnet, and the other methods have spin only where it found one. Free molecules and solids were relaxed in rev-vdW-DF2 too, in cells and meshes of their own, and each method has one cutoff for them and the slab. Atoms count as bonded within 1.22 times the sum of their covalent radii plus 0.1 Å, and hollows of different stacking aren't told apart. Wavenumbers are with the slab held still, so by the reduced mass the stretch of a bond to one of its atoms is too low, by up to about half where that atom is much the lighter.", "search": "The learned potential PET-MAD relaxed 112 starts, which were made by bringing the free molecule down onto the face, and as that could put its centre on the slab, 72 more that were docked. It then tried 96 changes to the lowest. Another learned potential relaxed 144 more starts. DFT relaxed 4 of the proposed structures. Its metal stayed off the slab. ", "known_errors": ["Against 9 binding energies of H, O and small molecules on Ru, Rh and Ir, derived from measurements, the mean absolute error was 0.33 eV (29% of the mean size) in rev-vdW-DF2, 0.49 (43%) in r²SCAN+rVV10, 0.33 (29%) in optB88-vdW and 0.29 (25%) in RPBE. In rev-vdW-DF2, all of them were too strong. RPBE's error is mostly that of NH₃ and two alkanes, which it binds too weakly or not at all. In rev-vdW-DF2, 7 differences between them of over 0.2 eV (0.61 on average) were 25% off, and 100% had the right sign. So rev-vdW-DF2 missed our pass mark (0.2 eV and 25%, with differences under 50% off and 85% right in sign). Trends between faces are barely tested. No measured case had a halogen, a precursor or a large ligand, or was on Mo or a compound.", "In all 26 whole reactions that were checked against tabulated enthalpies (of metal halides, carbonyls and RuO₄), all four methods put the way from the gaseous precursor to the film too far uphill, by a mean 1.6 to 1.9 eV a molecule (47% to 57% of the mean size). Their spread doesn't show this error, and how it's shared among the steps is unknown.", "A random 75 early fragments were searched again, about three times as hard and from another seed. In rev-vdW-DF2 that found a state over 0.1 eV lower (3% of a mean formation energy) in 6 of them, by at most 0.8 eV. The larger ones among them had had about 50 to 65 starts on PET-MAD, where later ones have 112."], "first_starts_that_became_something_else_on_PET-MAD": {"MoCp2(H2)*": 1}, "adsorption_energy_eV": {"reaction": "MoH2Cp2(g) → MoH2Cp2*", "rev-vdW-DF2": -1.57, "r²SCAN+rVV10": -1.71, "optB88-vdW": -1.64, "RPBE": 0.1, "range": "1.81 eV, 144% of their mean size (0.14 eV without RPBE)", "signs": "differ, but only by RPBE's"}, "formation_energy_eV": {"reaction": "Mo(solid) + 10 CH4(g) → MoH2Cp2* + 14 H2(g)", "rev-vdW-DF2": 10.22, "r²SCAN+rVV10": 11.46, "optB88-vdW": 10.14, "RPBE": 13.22, "range": "3.08 eV, 27% of their mean size (1.32 eV without RPBE)", "signs": "agree"}, "desorption": {"about": "Whole, by detailed balance with an ideal gas, assuming that every collision sticks with no barrier, on 15 sites a nm². It may react sooner. The adsorbate's atoms vibrate harmonically on a rigid slab, with imaginary modes and those under 50 cm⁻¹ raised to that, which understates the entropy of what is loosely bound.", "°C": [200, 300, 400], "rev-vdW-DF2_zero_point_change_on_adsorbing_eV": 0.0, "free_energy_of_adsorption_at_10_Pa_eV": {"rev-vdW-DF2": [-0.19, 0.09, 0.37], "r²SCAN+rVV10": [-0.33, -0.05, 0.23], "optB88-vdW": [-0.26, 0.02, 0.3]}, "log10_rate_constant_per_s": {"rev-vdW-DF2": [1.7, 4.5, 6.4], "r²SCAN+rVV10": [0.3, 3.3, 5.4], "optB88-vdW": [1.0, 3.9, 5.9], "range": [1.4, 1.2, 1.0]}, "unbound_at_this_structure_or_too_weakly_bound_for_a_rate_in": ["RPBE"]}, "in_rev-vdW-DF2": {"bonded": "H to 1 Mo (×2)", "bonds_to_the_slab_Å": {"H22–Mo(s)": [1.97], "H23–Mo(s)": [1.97]}, "own_bonds_Å": {"Mo1–C2": 2.29, "Mo1–C4": 2.35, "C2–C4": 1.42, "Mo1–C6": 2.36, "C4–C6": 1.42, "Mo1–C8": 2.3, "C6–C8": 1.42, "Mo1–C10": 2.27, "C2–C10": 1.44, "C8–C10": 1.44, "Mo1–C12": 2.3, "Mo1–C14": 2.27, "C12–C14": 1.44, "Mo1–C16": 2.29, "C14–C16": 1.44, "Mo1–C18": 2.35, "C16–C18": 1.42, "Mo1–C20": 2.36, "C12–C20": 1.42, "C18–C20": 1.42, "Mo1–H22": 1.8, "Mo1–H23": 1.8}, "bader_charge_e": 0.12, "bader_charges_e": {"Mo1": 1.32, "C2": -0.14, "C4": -0.12, "C6": -0.11, "C8": -0.13, "C10": -0.12, "C12": -0.13, "C14": -0.12, "C16": -0.14, "C18": -0.12, "C20": -0.11}, "work_function_eV": {"clean": 4.94, "with_it": 3.59}, "d_band_centre_of_the_bonded_atoms_when_clean_eV": -0.32, "largest_move_of_a_slab_atom_Å": 0.21, "wavenumbers_cm-1": "47 53 55 86 103 105 115 156 214 309 320 344 350 392 396 573 578 586 594 603 627 744 772 786 787 803 806 817 821 825 831 846 858 898 909 910 941 984 987 997 1008 1035 1048 1050 1051 1114 1115 1237 1240 1339 1351 1367 1370 1406 1406 1414 1416 1507 1531 3109 3110 3119 3119 3147 3150 3152 3152 3168 3186", "poses_and_their_eV_above_it_on_the_structures_mesh": [["H to 1 Mo (×2)", 0.0], ["Mo to 1 Mo and 2 Si; H to 1 Mo", 0.06], ["Mo to 1 Mo and 2 Si; H to 1 Si; H to 1 Mo", 0.22], ["Mo to 3 Mo and 3 Si; H to 1 Mo (×2)", 0.46]], "structure_Å": "Mo1 0.00 0.00 2.43; C2 2.05 -0.26 3.42; H3 2.46 -1.23 3.70; C4 2.30 0.45 2.22; H5 2.90 0.09 1.39; C6 1.63 1.70 2.27; H7 1.63 2.45 1.48; C8 0.95 1.80 3.51; H9 0.37 2.66 3.85; C10 1.23 0.59 4.24; H11 0.95 0.40 5.27; C12 -0.95 -1.80 3.51; H13 -0.37 -2.65 3.85; C14 -1.23 -0.59 4.24; H15 -0.95 -0.40 5.27; C16 -2.05 0.26 3.42; H17 -2.46 1.23 3.69; C18 -2.30 -0.45 2.22; H19 -2.90 -0.09 1.39; C20 -1.63 -1.70 2.27; H21 -1.63 -2.45 1.49; H22 -0.58 1.13 1.15; H23 0.58 -1.13 1.15; Mo(s) -0.66 1.19 -0.82; Mo(s) 0.66 -1.19 -0.82"}, "run_times": ["a search for a fragment's poses with the learned potential PET-MAD (113 atoms): 1,590 s on 16 vCPUs (AMD EPYC).", "relaxations with a learned potential, and not DFT (113 atoms): 35 s on one shared H100.", "rev-vdW-DF2 relaxation of a slab, 5 runs (90 to 113 atoms): 49 to 899 s each on 16 vCPUs (AMD EPYC, Intel Xeon).", "rev-vdW-DF2 single point on a slab, with a search for lower electronic states, 4 runs (90 to 113 atoms): 79 to 1,307 s each on 16 vCPUs (AMD EPYC, Intel Xeon).", "r²SCAN+rVV10 single point on a slab, with a search for lower electronic states, 2 runs (90 to 113 atoms): 182 to 299 s each on 16 vCPUs (AMD EPYC, Intel Xeon).", "optB88-vdW single point on a slab, with a search for lower electronic states, 2 runs (90 to 113 atoms): 150 to 248 s each on 16 vCPUs (Intel Xeon).", "RPBE single point on a slab, with a search for lower electronic states, 2 runs (90 to 113 atoms): 86 to 167 s each on 16 vCPUs (AMD EPYC, Intel Xeon).", "rev-vdW-DF2 force constants of an adsorbate by finite differences in the DFT code, 4 runs (113 atoms): 587 to 1,760 s each on 16 vCPUs (AMD EPYC, Intel Xeon)."]}